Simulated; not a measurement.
{"formula": "Cs2Mg3SiAs4", "space_group": "C222", "property": "refractive index and optical absorption", "method": {"name": "r²SCAN+rVV10 by independent particles, moved to HSE06's gap, without excitons, local fields, phonons or spin–orbit coupling", "program": "dft", "known_error": "In our tests on 54 crystals with direct gaps over 1.2 eV, it missed the refractive index measured below the gap by 3% on average, while Abbe numbers were about a quarter too high, and absorption near the edge was often only half the measured."}, "notes": ["The onsets share the error of HSE06's gap. In our tests on 150 semiconductors to which it gave 1 to 4 eV, HSE06 missed the measured gap by 0.3 eV on average, and was up to about 1 eV too narrow in ionic ones.", "The remaining notes are on the crystal's structure and ground state.", "The gap in r²SCAN+rVV10 is typically 20 to 30% too narrow, by our tests."], "caution": "Some of these results are doubtful; see the notes after them.", "values": {"refractive_index_at_long_wavelengths": 2.62, "electronic_permittivity": 6.86, "refractive_index_at_589_nm": 3.02, "refractive_index_at_589_nm_by_polarisation": {"along a": 3.08, "along b": 2.9, "along c": 3.08}, "birefringence_at_long_wavelengths": 0.139, "birefringence_at_589_nm": 0.177, "abbe_number": null, "onset_of_direct_absorption_at_1_per_μm_eV": 2.1, "onset_above_band_gap_eV": 0.31, "onset_of_direct_absorption_at_10_per_μm_eV": 2.49, "direct_absorption_at_589_nm_per_μm": 1.1, "efficiency_of_an_ideal_solar_cell_0.5_μm_thick_by_direct_absorption_percent": 18.0}, "structure": {"cell": {"a": 6.118, "b": 14.955, "c": 6.108}, "sites": [["Cs", "4k", 0.25, 0.25, 0.2446], ["Mg", "2a", 0, 0, 0], ["Mg", "2b", 0, 0.5, 0], ["Mg", "2c", 0.5, 0, 0.5], ["Si", "2d", 0, 0, 0.5], ["As", "8l", 0.2269, 0.0967, 0.7265]], "relaxed_in": "r²SCAN+rVV10", "starting_structure": "a calculated one, made by putting other elements into a structure from the Materials Project or the Crystallography Open Database and relaxing it with the learned potential PET-OMat"}, "ground_state": {"method": "r²SCAN+rVV10", "program": "dft", "energy_above_hull_meV_per_atom": 0, "magnetic_order": "none"}, "notes_on_the_results": {"notes": ["Every transition is moved up by 0.28 eV, which makes the least direct gap 1.95 eV, as in HSE06. The band gap in HSE06 is 1.79 eV, and without phonons nothing is absorbed between the two.", "The transition across r²SCAN+rVV10's least direct gap, at Γ, is weak: its Kane energy 2|p|²/m is 0.74 eV, as a mean over polarisations (2.2 along a, 0.00 along b and 0.00 along c). The first transition at that point whose mean Kane energy is 1 eV or more lies 0.18 eV higher.", "Some polarisation reaches 1 per μm at 2.05 eV, and at 2.13 eV all of them do, a spread of 0.09 eV. By axis, it is first reached at 2.05 eV along a, 2.13 eV along b and 2.05 eV along c.", "Up to 9 eV, the mean ε₂, smoothed by 0.1 eV, has peaks of 2.3 at 2.5 eV and 13 at 4.9 eV.", "Light of 589 nm lies above the direct gap, so the index there is the real part of a complex one, which we haven't tested and which can change fast with the wavelength. The mean index rises by 0.1168 from 656 to 486 nm, for an Abbe number of 17.3, which doesn't count, since the crystal absorbs at or near those wavelengths.", "Sunlight (AM1.5G) offers 20.0 mA/cm² above the band gap of 1.79 eV, of which a film 500 nm thick on a mirror, with no reflection at its front, absorbs 13.2 by direct transitions. With only the radiative loss of a perfect absorber with that gap, a film's efficiency would be 18.0%."]}, "run_times": {"this_property": ["HSE06 single point with band energies (10 atoms, 75 k-points, bands at 6 k-points): 99 s on 16 vCPUs (Intel Xeon).", "r²SCAN+rVV10 single point with independent-particle optics (10 atoms, 75 k-points, 107 bands, k·p interpolation between the k-points): 54 s on 4 vCPUs (Intel Xeon).", "r²SCAN+rVV10 single point with independent-particle optics (10 atoms, 75 k-points, 1 k-point for the optics, 19 empty bands): 37 s on 4 vCPUs (Intel Xeon).", "Together these used 32 vCPU-minutes."]}}